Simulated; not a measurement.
{"formula": "Mg7Ag", "space_group": "I4/mmm", "property": "orbital make-up of the electronic states", "method": {"name": "r²SCAN, with Löwdin's projections of the states", "program": "our DFT code", "known_error": "In our tests on 61 crystals, our DFT code and VASP agreed within 0.05 eV on a centre and 1 point on a share nine times in ten, but another choice of orbitals often changes a share by 10 to 60% of itself, and typically moves a centre by 0.1 eV, or by 0.3 for an early metal's d and 0.7 for a metal's p."}, "notes": ["Our DFT code projects the states on free atoms' orbitals, made orthogonal by Löwdin's method, and our own script averages over energy, so counts and shares are approximate.", "A shell's centre is the mean energy of the middle 80% of its filled states, over all its element's atoms, and its marks are the means around their 10% and 90% points. Its count includes its share of the bonds, so a formally empty shell has one too.", "Energies are from the Fermi level, and states are counted down to −12 eV. A shell may have gaps between its marks, so its centre is a mean and needn't be a level. Weight in a distant band can pull a mark far out, and the centre too.", "Densities of states are of both spins, and are converged to about 5%, except beside narrow peaks and in dips. Those at the Fermi level are averaged over about 0.1 eV, so beside a steep edge they take in its tail."], "caution": "Some of these results are doubtful; see the notes after them.", "values": {"filled_shells": {"Ag 4d": {"electrons_per_atom": 9.9, "centre_eV": -5.27, "lower_mark_eV": -5.6, "upper_mark_eV": -4.8}}, "states_at_the_fermi_level_per_eV_per_atom": 0.39, "mean_states_per_eV_per_atom_in_ranges_from_the_fermi_level": {"−1.5 to 0 eV": 0.35, "−0.3 to 0 eV": 0.4, "0 to 0.3 eV": 0.4, "0 to 1.5 eV": 0.4}, "shares_at_the_fermi_level_percent": {"Ag 4d": 1, "the rest": 99}, "states_at_the_fermi_level_per_eV_per_atom_of_its_element": {"Ag 4d": 0.037}}, "structure": {"cell": {"a": 4.42, "c": 17.427}, "sites": [["Mg", "2a", 0, 0, 0], ["Mg", "4e", 0, 0, 0.2484], ["Mg", "8g", 0, 0.5, 0.1181], ["Ag", "2b", 0, 0, 0.5]], "relaxed_in": "r²SCAN", "starting_structure": "a calculated one from the Alexandria database"}, "ground_state": {"method": "r²SCAN", "program": "our DFT code", "energy_above_hull_meV_per_atom": 48, "magnetic_order": "none"}, "notes_on_the_results": {"notes": ["Within 1.5 eV of the Fermi level the density of states, per eV and atom and averaged over about 0.1 eV, is highest (0.43) at the upper end of that range. Within 1.5 eV of the Fermi level it is lowest (0.31) at −0.90 eV.", "The rest of the states lies in shells that aren't named, such as most elements' outer s, or in no orbital, as between the atoms. At the Fermi level it is so large that the named shells are a poor description. Most metals' empty p shells aren't projected on, so their neighbours' counts and shares take in part of that weight."]}, "run_times": {"this_property": ["Our DFT code, r²SCAN single point with density of states (8 atoms, 8×8×8 k-mesh, 15×15×15 k-mesh for the density of states): 13 s on 16 vCPUs (AMD EPYC)."]}}